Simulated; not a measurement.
{"formula": "BaFe2Se3", "space_group": "Pnma", "property": "sound speeds, the Debye temperature, and rough estimates of the thermal conductivity", "method": {"name": "Christoffel's equation for sound, starting from the crystal as relaxed in rev-vdW-DF2", "program": "VASP 6.6.1", "in_general": "The elastic constants, from strained cells in the ground state's own method, give the speeds and the Debye temperature. Cahill's model gives the conductivity of a glass, and Slack's formula a rough one for the crystal, with no scattering calculated and the anharmonicity guessed from Poisson's ratio. In our test on 51 measured crystals, with r²SCAN's elastic constants, Slack's was typically off by a factor of 2.6, either way. The ground state's own program gives the stresses. Our own scripts fit the elastic constants to them, and apply the published formulas.", "caveats": ["The ground state's runs didn't search the filling of the open d or f shell, so a state of lower energy, perhaps with a gap, may have been missed."]}, "structure": {"cell": {"a": 11.587, "b": 5.354, "c": 9.049}, "sites": [["Ba", "4c", 0.1839, 0.25, 0.0258], ["Fe", "8d", 0.0072, 0.0016, 0.3498], ["Se", "4c", 0.1181, 0.25, 0.5105], ["Se", "4c", 0.3529, 0.25, 0.7343], ["Se", "4c", 0.3959, 0.25, 0.3135]], "relaxed_in": "rev-vdW-DF2", "starting_structure": "a measured one from the Crystallography Open Database"}, "values": {"longitudinal_sound_speed_of_a_polycrystal_in_km/s": null, "shear_sound_speed_of_a_polycrystal_in_km/s": null, "Debye_mean_of_the_sound_speeds_in_km/s": null, "highest_sound_speed_in_any_direction_in_km/s": null, "lowest_sound_speed_in_any_direction_in_km/s": null, "acoustic_impedance_of_a_polycrystal_in_MRayl": null, "Debye_temperature_from_the_elastic_constants_in_K": null, "least_lattice_thermal_conductivity_at_300_K_by_Cahill's_model_in_W/(m_K)": null, "lattice_thermal_conductivity_at_300_K_by_Slack's_formula_in_W/(m_K)": null}, "notes_on_the_results": {"notes": ["Sound, from the elastic constants by VASP's rev-vdW-DF2: not settled, since a strained cell's calculation failed."]}, "run_times": {"this_calculation": ["The learned potential PET-OMat, finite-difference Hessian to precondition DFT's relaxation, 8 runs (48 atoms): 16 to 22 s each on 4 vCPUs (Intel Xeon), summing to 2.5 min.", "VASP, rev-vdW-DF2 relaxation in a fixed cell for the elastic constants, 7 runs (48 atoms, 81 k-points, spin-polarised): from 5.6 h (6 steps) to 14 h (7 steps) on 32 vCPUs, summing to 67 h.", "VASP, rev-vdW-DF2 relaxation in a fixed cell for the elastic constants, unfinished (48 atoms, 81 k-points, spin-polarised): 17 h on 32 vCPUs (AMD EPYC).", "Together these used 2664 vCPU-hours."]}}